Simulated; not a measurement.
{"formula": "Zn2SnSe4", "space_group": "I-42m", "property": "second-order optical susceptibility", "method": {"name": "r²SCAN perturbation theory to third order, for the electrons at low frequency with the ions held, on the structure from r²SCAN+rVV10", "program": "The DFT code, with our own scripts for the figures over directions", "known_error": "In our tests on CdTe, ZnGeP₂, GaAs and ZnO, whose gaps in r²SCAN are under 1.5 eV, the largest entries were 1.2, 1.2, 1.35 and 3.2 times those measured with infrared light (ZnO's by Zu et al., arXiv:2304.14532), and a smaller entry was far rougher."}, "notes": ["The response has local fields but no excitons, and keeps r²SCAN's own gap, which is about 1.5 eV on its k-mesh, though a mesh can miss the band edges.", "d is half of χ⁽²⁾, in Voigt's notation with x, y and z along a, b and c. Symmetry, and Kleinman's at low frequency, gives the entries that aren't listed, and all change sign in the inverted crystal.", "A powder's d is Kurtz and Perry's root mean square over orientations, which ignores phase matching. The largest d is a size, without its sign.", "A direction in square brackets is a lattice vector's.", "The values leave out spin–orbit coupling.", "The remaining notes are on the crystal's structure and ground state.", "The gap in r²SCAN+rVV10 is typically 20 to 30% too narrow, by our tests.", "With spin–orbit coupling a gap in r²SCAN+rVV10 is usually too narrow, so it needn't be nearer the real one than the gap without."], "values": {"powder_d_pm_per_V": 43.9, "largest_d_with_pump_and_harmonic_polarised_alike_pm_per_V": 60.0, "light_polarised_for_that_d": "along [221]", "d_pm_per_V": {"d14": -51.9}, "refractive_indices_for_light_polarised": {"across c": 2.657, "along c": 2.697}, "miller_ratio_pm_per_V": 0.19}, "structure": {"cell": {"a": 5.627, "c": 11.143}, "sites": [["Zn", "4d", 0, 0.5, 0.25], ["Sn", "2a", 0, 0, 0], ["Se", "8i", 0.229, 0.229, 0.378]], "relaxed_in": "r²SCAN+rVV10", "starting_structure": "a calculated one, made by putting other elements into a structure from the Materials Project or the Crystallography Open Database and relaxing it with the learned potential PET-OMat"}, "ground_state": {"method": "r²SCAN+rVV10", "program": "dft", "energy_above_hull_meV_per_atom": 25, "magnetic_order": "none"}, "notes_on_the_results": {"notes": ["Miller's ratio is the powder's d over the cube of the mean linear susceptibility. The run bounds its own numerical error at 0.02 pm/V in an entry of d."]}, "run_times": {"this_property": ["r²SCAN DFPT Raman tensors and χ⁽²⁾ with their ground state (7 atoms, 4×4×4 k-mesh, 7×7×7 k-mesh for the density and further k-points of its own for the field's response): 6.6 min on 16 vCPUs (Intel Xeon)."]}}